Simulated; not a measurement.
{"formula": "C4H8N4", "space_group": "P2_1/c", "property": "Bader charges", "method": {"name": "r²SCAN+rVV10, with Bader's analysis of the density", "program": "our DFT code", "known_error": "In our tests on over 100 crystals, our DFT code's and VASP's mean charges of an element differed by 0.01 e in the median, and by about 0.3 e at most, in perchlorates, where our DFT code's match a calculation with all the electrons."}, "notes": ["Sites are numbered by element in the order of the structure's list, and are given only where an element's atoms differ by 0.05 e or more.", "A Bader charge is not an oxidation state: in a salt it's usually smaller, and in an alloy it also counts how the atoms share the space.", "Our own script averages the atoms' charges, and gives any maximum of the density on a bond between two like atoms of a non-metal or metalloid to those atoms.", "The remaining notes are on the crystal's structure and ground state.", "In a crystal of molecules, the gap in r²SCAN+rVV10 was typically 35 to 45% narrower than by G₀W₀ in our tests."], "structure": {"cell": {"a": 5.713, "b": 7.527, "c": 12.402, "beta": 94.49}, "sites": [["C", "4e", 0.0365, 0.0884, 0.2237], ["C", "4e", 0.1555, 0.6524, 0.4308], ["C", "4e", 0.2115, 0.7236, 0.5407], ["C", "4e", 0.2331, 0.0718, 0.3077], ["H", "4e", 0.0665, 0.6999, 0.5911], ["H", "4e", 0.1689, 0.0203, 0.3819], ["H", "4e", 0.2401, 0.6327, 0.0395], ["H", "4e", 0.2727, 0.1316, 0.6504], ["H", "4e", 0.3147, 0.2007, 0.3253], ["H", "4e", 0.3891, 0.1867, 0.0991], ["H", "4e", 0.3682, -0.017, 0.2804], ["H", "4e", 0.3704, 0.6592, 0.576], ["N", "4e", 0.0555, 0.1721, 0.127], ["N", "4e", 0.1758, 0.5225, 0.2746], ["N", "4e", 0.2458, 0.2307, 0.5937], ["N", "4e", 0.2973, 0.5622, 0.3727]], "relaxed_in": "r²SCAN+rVV10", "starting_structure": "a measured one from the Crystallography Open Database"}, "values": {"mean_charges_e": {"C": 0.52, "H": 0.16, "N": -0.84}, "charges_of_unlike_sites_e": {"C1": 1.04, "C2": 1.05, "C3": 0.0, "C4": 0.0, "H1": 0.06, "H2": 0.06, "H3": 0.05, "H4": 0.44, "H5": 0.07, "H6": 0.45, "H7": 0.06, "H8": 0.08, "N1": -0.98, "N2": -0.82, "N3": -0.74, "N4": -0.81}, "mean_basin_volumes_Å3": {"C": 8.4, "H": 5.4, "N": 13.7}}, "ground_state": {"method": "r²SCAN+rVV10", "program": "our DFT code", "energy_above_hull_meV_per_atom": 200, "magnetic_order": "none"}, "notes_on_the_results": {"notes": ["The remaining notes are on the crystal's structure and ground state.", "Its volume ends 8% smaller than in the measured structure from which it began. The calculation leaves out thermal and zero-point expansion."]}, "run_times": {"this_property": ["Our DFT code, r²SCAN+rVV10 single point with Bader charges (64 atoms, 72 k-points): 28 s on 16 vCPUs (Intel Xeon)."]}}